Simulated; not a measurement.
{"formula": "TlBr", "space_group": "Pm-3m", "property": "the electronic and static permittivities, Born charges and optical vibrations at Γ", "method": {"name": "the dielectric response, starting from the crystal as relaxed in r²SCANh", "program": "our DFT code", "run_in": "r²SCANh", "by_quantity": ["birefringence: r²SCANh, of the electrons alone, at long wavelengths; in size", "refractive index: r²SCANh, of the electrons alone, at long wavelengths"], "in_general": "Perturbation theory gives the electronic permittivity and, except in most magnets, the Born charges. Where it can't take the ground state's functional, another stands in. Harmonic vibrations give the ions' part. Against measurements, r²SCAN's electronic permittivity was typically 5% off (HSE06's 2%), at worst 31% high or 66% low, and the top frequency 3%. Across 120 crystals, r²SCAN's static permittivity was typically 4% off below 20, and 21% above. Our DFT code gives the electrons' response and force constants. A repeat uses VASP. Our own scripts take slopes where runs give only forces or Berry phases, impose symmetry and sum rules, find the modes, and apply Gonze and Lee's formulas.", "caveats": ["Our DFT code calculated the response to a field and the vibrations at Γ by perturbation theory in r²SCANh, for the relaxed crystal. The field's k-mesh was a little too coarse. So the response is corrected by two thirds of the change that r²SCAN shows from that mesh to a converged one, since HSE06's electronic permittivity changed by about that share in our tests."]}, "structure": {"cell": {"a": 3.997}, "sites": [["Tl", "1a", 0, 0, 0], ["Br", "1b", 0.5, 0.5, 0.5]], "relaxed_in": "r²SCANh", "starting_structure": "a measured one from the Crystallography Open Database"}, "values": {"electronic_permittivity": 5.26, "static_permittivity": 58.1, "refractive_index": 2.292, "birefringence": 0, "lowest_optical_vibration_at_Γ_in_cm⁻¹": 33, "highest_vibration_at_Γ_without_the_longitudinal_shift_in_cm⁻¹": 33, "highest_vibration_at_Γ_with_the_longitudinal_shift_in_cm⁻¹": 110}, "notes_on_the_results": {"notes": ["Our DFT code calculated the response to a field and the vibrations at Γ by perturbation theory in r²SCANh, for the relaxed crystal. The field's k-mesh was a little too coarse. So the response is corrected by two thirds of the change that r²SCAN shows from that mesh to a converged one, since HSE06's electronic permittivity changed by about that share in our tests. Uncorrected, its mean is 5.22.", "Electronic permittivity ε∞, with the ions held: 5.26. Well below the gap and above the vibrations, the mean gives a refractive index of 2.292.", "Born charges in e, as means over directions: Tl +2.07, Br −2.07.", "Static permittivity, with the ions free and the cell held: 58.1. The ions' part comes from the vibration at 33 cm⁻¹, whose kinetic energy is 72% Br and 28% Tl.", "Optical vibrations at Γ, without the longitudinal shift, in cm⁻¹: 33* (×3). Those marked * are infrared-active. With the field that a long polar wave brings, the highest frequency in any direction is 110 cm⁻¹."]}, "run_times": {"this_calculation": ["Our DFT code, r²SCANh DFPT Γ-point phonons with their ground state (2 atoms, 256 k-points): 32 s on 16 vCPUs (Intel Xeon).", "Our DFT code, r²SCANh single point (2 atoms, 5×5×5 k-mesh): 9 s on 16 vCPUs (Intel Xeon).", "Our DFT code, r²SCANh DFPT permittivity and Born charges with their ground state, 2 runs (2 atoms): 13 s (5×5×5 k-mesh) and 19 s (256 k-points) on 16 vCPUs (Intel Xeon).", "Our DFT code, r²SCAN DFPT permittivity and Born charges with their ground state, 2 runs (2 atoms, 256 k-points): 5 s and 16 s (256-point k-mesh for the field's response in a reduced basis) on 4 vCPUs (Intel Xeon).", "Together these used 21 vCPU-minutes."]}}